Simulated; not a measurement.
{"formula": "FrLa3F10", "space_group": "Fm-3m", "property": "relaxed structure and formation energy", "method": {"name": "r²SCAN", "program": "dft", "known_error": "On oxides and halides in our tests, it missed measured formation enthalpies by 0.07 eV per atom and volumes by 1% on average."}, "notes": ["A learned potential took the relaxation's first steps, and DFT finished it. No distortion of lower symmetry was looked for, except any that an order of spins or orbitals brings, so the crystal may be unstable against one.", "The values with spin–orbit coupling rest on a further run, with no atom moved. All the others leave it out.", "The hull is built from a list of measured and predicted phases of these elements, in the same method. Most of those were relaxed by a learned potential and then loosely by DFT, which in a few left the potential's cell as it was.", "A label such as F1 counts that element's sites, in the structure's order.", "Our list of phases has no other structure of this formula, so none was compared.", "Nearly all the compounds of Fr from which the hull is built are copies of like elements' compounds, so a missing competing phase is likelier than usual.", "Francium has no stable isotope, so this crystal is radioactive.", "The gap of a halide in r²SCAN is typically 25 to 35% too narrow, by our tests.", "With spin–orbit coupling a gap in r²SCAN is usually too narrow, so it needn't be nearer the real one than the gap without."], "structure": {"cell": {"a": 12.439}, "sites": [["Fr", "8c", 0.25, 0.25, 0.25], ["La", "24e", 0.2602, 0, 0], ["F", "32f", 0.3912, 0.3912, 0.3912], ["F", "48h", 0, 0.1648, 0.1648]], "relaxed_in": "r²SCAN", "before_relaxation": {"source": "a guess, made by putting other elements into another crystal's structure, with its cell estimated from like compounds, by learned potentials and a fit to DFT's volumes", "space_group": "Fm-3m", "cell": {"a": 12.469}, "sites": [["Fr", "8c", 0.25, 0.25, 0.25], ["La", "24e", 0.2605, 0, 0], ["F", "32f", 0.39, 0.39, 0.39], ["F", "48h", 0, 0.1652, 0.1652]]}}, "values": {"formation_energy_eV_per_atom": -4.258, "energy_above_hull_meV_per_atom": 8, "band_gap_eV": 7.12, "gap_is_direct": false, "least_direct_gap_eV": 7.14, "density_g_per_cm3": 5.73, "volume_Å3_per_atom": 17.19, "magnetic_order": "none", "formation_energy_with_spin_orbit_eV_per_atom": -4.258, "band_gap_with_spin_orbit_eV": 6.91, "least_direct_gap_with_spin_orbit_eV": 6.91, "dimensions_of_bonding": 3, "is_polar": false, "nearest_neighbours_Å": {"La–F": 2.37, "Fr–F": 3.04}, "neighbours": {"Fr": "16 F (4 at 3.04 and 12 at 3.45 Å)", "La": "8 F (4 at 2.37 and 4 at 2.51 Å) [LaF₈ square antiprism]", "F1": "3 La at 2.51 Å and 1 Fr at 3.04 Å", "F2": "2 La at 2.37 Å (150° apart) and 2 Fr at 3.45 Å"}, "lowest_mixture_of_other_formulas": [{"formula": "LaF3", "space_group": "P-3c1", "share_of_atoms": 0.571, "formation_energy_eV_per_atom": -4.508, "structure_is_from": "the Materials Project"}, {"formula": "FrLaF4", "space_group": "Pnma", "share_of_atoms": 0.429, "formation_energy_eV_per_atom": -3.943, "structure_is_by_analogy": true}], "energy_above_that_mixture_meV_per_atom": 8}, "notes_on_the_results": {"notes": ["Through its 8 F, La shares edges with 4 La, and corners with 4 La. That count leaves out Fr.", "The formation energy is relative to bcc Fr (a calculated form, as the solid has never been made), double hcp La and F₂ molecules.", "The relaxed crystal is itself among the listed phases, one built by analogy with a form of CsLa₃F₁₀.", "No moments survive from a start with parallel spins.", "The band gap is indirect, from X to Γ. The least direct gap lies at Γ."]}, "run_times": {"relaxation_and_ground_state": ["The learned potential PET-MAD, first guess at the structure, which DFT may not use (28 atoms): 14 s on 4 vCPUs (AMD EPYC).", "r²SCAN single point, 3 runs (28 atoms): from 23 s (16 k-points) to 71 s (3×3×3 k-mesh, spin-polarised) on 4 vCPUs (Intel Xeon), summing to 2.2 min.", "r²SCAN relaxation (28 atoms, 3×3×3 k-mesh, 5 steps): 44 s on 16 vCPUs (Intel Xeon).", "r²SCAN single point with band energies (28 atoms, 3×3×3 k-mesh, bands at 22 k-points): 7 s on 16 vCPUs (AMD EPYC).", "r²SCAN single point with band energies (28 atoms, 3×3×3 k-mesh, bands at 11 k-points): 45 s on 4 vCPUs (Intel Xeon).", "r²SCAN+SOC single point with band energies, 2 runs (28 atoms, 16 k-points): 97 s (bands at 9 k-points) and 8.1 min (with a search for the band edges over many further k-points) on 16 vCPUs (Intel Xeon).", "Together these used 3.0 vCPU-hours."]}}